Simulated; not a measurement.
{"material": "amorphous SiO₂/largely crystalline HfO₂ with an oxide layer of 50% Ho and 50% Lu", "family": "dipole layers between amorphous silica and largely crystalline hafnia", "design": {"dopant": "Lu", "codopant": "Ho", "share": 50}, "added_cations_1e14_per_cm2": {"Ho": 3.63, "Lu": 3.63}, "method": "Learned potentials made this structure. NEP89 quenched the two films, and PET-MAD relaxed them, and then, with every mass set to 25 u, melted the middle of the stack at 5000 K, held it at 3200 K for 4.5 ps, cooled it to 1400 K in 9 ps and then to 100 K, and relaxed it. r²SCAN in our DFT code at 500 eV (PAW, Γ point, dipole correction) then relaxed it for up to 12 steps, towards 0.12 eV/Å. Atoms tagged 0 stayed where the potentials put them, and those tagged 2 moved as one body. The undoped stacks' and crystalline oxides' values were calculated beforehand in our DFT code, with the same PAW files. A threshold shift is the vacuum step of a blank, which is the same stack with a layer of HfO₂, less this stack's. The learned potential is poor for open 4f shells, so it melted Y in place of Ho, and only the DFT relaxation tells the two apart. There Ho is trivalent, with its 4f electrons held in the core, so their levels are left out of the gap.", "check_against_measurements": "This method missed its check: for six elements, differences between mean shifts were 0.32 V off, where 0.25 was allowed and predicting no change gives 0.44. That supports a large change's direction, and not its size. The other quantities are unchecked. No measured shift was compared for Ho. No measured shift was compared for Lu.", "limits": "There is no silicon channel, gate metal or fixed charge, and the layer was put at the interface by hand. The potentials have no explicit long-range electrostatics. PET-MAD's energies favour large dipoles more than r²SCAN's do, so it probably exaggerates differences between layers. The slab's free faces can set its gap. The melt's height is fixed by an assumed volume for each oxide, which the added thickness mostly repeats.", "note": "This is one small glass. Its step scatters from glass to glass by 0.6 to 1.2 V, depending on the layer, so only the mean of many is a prediction. A state's shares are as our DFT code divides it among the atoms, and another division would give other shares.", "caution": "Some of these results are doubtful; see the notes after them.", "zero_of_the_shifts": "The blank only adds HfO₂ to HfO₂, which should shift nothing, yet its vacuum step lies 0.26 ± 0.05 V from that of the stack with no layer, for an unknown cause. So the zero of these shifts is unsure by about that much, and those from the blank were mostly more negative than the measured ones. This layer's mean shift is negative from the blank and positive from the stack with no layer, so the calculation doesn't show which way it moves a threshold.", "threshold_shift_of_all_cells_V": {"mean": -0.219, "standard_error": 0.072, "cells": 128, "mean_from_the_stack_with_no_layer": 0.046}, "r2SCAN": {"vacuum_step_hafnia_less_silica_eV": -0.049, "slab_gap_eV": 3.907, "highest_filled_state_shares": {"O": 0.94, "Si": 0.0, "Hf": 0.06, "Lu": 0.0, "Ho": 0.0}, "lowest_empty_state_shares": {"O": 0.68, "Si": 0.2, "Hf": 0.0, "Lu": 0.1, "Ho": 0.02}, "threshold_shift_V": -1.776, "largest_force_left_eV_per_angstrom": 0.351, "dopants": {"Ho": {"effective_coordination_number": 5.0, "oxygen_bond_angstrom": 2.239, "share_of_its_oxygens_on_Si": 0.6, "share_of_its_oxygens_on_Hf": 0.5}, "Lu": {"effective_coordination_number": 4.82, "oxygen_bond_angstrom": 2.178, "share_of_its_oxygens_on_Si": 0.62, "share_of_its_oxygens_on_Hf": 0.25}}, "Si_O_Si_bridges": 40, "oxygens_on_one_Si": 16, "O_O_bonds": 0}, "structure_from_the_learned_potentials": {"cell_angstrom": [10.5, 10.5, 29.0], "elements": "O Si O O O O O O Si Si O O O Si O O O Si O O Si O O O Si Si O Si Si Si Si O O O O O O Si Si O Si O Si O O O O O Si Si O O O Si O O O Si O O Si O Si O O Si Si O O O O O Hf O O O Hf O O O O O O O O O Hf O Hf O O O O O O O Hf O O O O O Hf O Hf O O O Hf O Hf Hf Hf O O O Hf O Hf Hf O O O Hf Hf O Hf O Hf O O Hf O O O Hf O Hf Hf Hf O Hf O O O O Lu Ho O O Ho O Ho O O Lu O Lu O O O Ho Lu O", "tags": "11000011000111110101000110110001100010001001010111000100100101010110100021211122221122221212212211122111121222221212111121122122212211111212211111111111111111111111", "positions_angstrom": [[4.167, 7.436, 11.996], [0.836, 1.142, 9.291], [7.84, 9.416, 5.673], [8.157, 5.403, 7.462], [1.144, 0.239, 5.92], [3.814, 4.537, 5.66], [7.102, 8.948, 10.402], [7.134, 0.913, 9.456], [5.002, 1.686, 6.195], [2.759, 5.348, 6.623], [5.724, 2.92, 5.449], [5.895, 0.944, 12.277], [5.229, 2.533, 10.256], [4.587, 9.834, 15.637], [0.3, 2.382, 10.166], [8.356, 8.198, 12.795], [7.448, 3.324, 8.97], [8.88, 4.708, 11.442], [1.737, 1.59, 8.042], [3.301, 1.486, 11.643], [8.158, 5.497, 5.834], [0.932, 2.723, 5.722], [3.029, 6.828, 6.041], [9.144, 4.987, 9.846], [8.433, 9.027, 11.406], [9.995, 9.21, 8.725], [9.646, 8.724, 10.277], [3.496, 8.319, 13.19], [6.322, 9.556, 6.239], [4.019, 7.942, 6.657], [8.679, 4.283, 8.512], [4.946, 5.672, 10.118], [5.559, 4.919, 15.518], [1.177, 5.092, 6.522], [6.14, 9.698, 7.857], [0.122, 8.522, 5.677], [10.392, 4.679, 12.003], [4.744, 5.787, 8.519], [5.435, 4.437, 5.904], [9.903, 0.354, 8.775], [8.611, 7.836, 14.436], [5.652, 0.36, 5.578], [0.051, 3.935, 6.299], [4.741, 4.958, 12.764], [9.838, 3.474, 7.694], [2.514, 5.403, 11.443], [8.956, 8.503, 7.713], [1.575, 0.095, 10.292], [2.039, 0.388, 11.856], [6.242, 2.267, 9.043], [4.578, 7.365, 8.093], [5.369, 8.294, 5.825], [9.338, 4.465, 5.346], [4.829, 1.198, 11.157], [8.583, 6.984, 5.434], [2.973, 9.179, 6.566], [8.196, 3.255, 11.758], [1.333, 9.26, 6.523], [5.412, 1.902, 7.74], [2.28, 5.858, 16.543], [9.041, 8.372, 6.091], [4.857, 10.416, 10.088], [1.845, 1.586, 6.422], [8.57, 0.043, 11.986], [5.596, 4.886, 7.466], [4.077, 5.836, 11.562], [6.275, 9.955, 9.45], [3.397, 1.702, 6.012], [2.584, 9.52, 12.516], [3.217, 5.222, 8.205], [0.969, 8.95, 8.08], [6.674, 5.241, 5.205], [6.578, 7.719, 23.369], [6.678, 9.622, 19.23], [0.034, 5.98, 23.742], [9.403, 6.062, 20.144], [7.65, 9.605, 17.357], [7.11, 1.248, 17.079], [2.476, 9.477, 23.789], [5.281, 9.468, 23.738], [2.795, 4.221, 21.965], [0.075, 4.232, 21.779], [9.203, 0.572, 18.129], [4.174, 2.452, 20.128], [2.477, 5.971, 23.783], [8.051, 0.722, 21.978], [6.577, 0.72, 23.365], [7.723, 9.473, 23.795], [0.059, 4.47, 19.609], [0.082, 0.723, 21.782], [7.492, 7.606, 17.89], [0.027, 2.484, 23.733], [2.8, 0.722, 21.974], [1.86, 3.956, 18.836], [5.332, 7.713, 21.78], [8.053, 7.726, 21.984], [2.903, 9.784, 18.533], [6.804, 2.415, 19.708], [6.941, 4.09, 17.68], [5.324, 4.218, 21.772], [2.471, 2.476, 23.784], [3.46, 2.863, 16.244], [5.563, 0.734, 19.717], [9.332, 9.409, 20.193], [3.087, 2.546, 18.202], [0.083, 7.738, 21.789], [1.308, 6.201, 19.568], [8.047, 4.228, 21.972], [3.915, 5.97, 22.256], [7.718, 2.473, 23.784], [9.165, 5.976, 22.268], [1.327, 4.225, 23.362], [10.497, 7.774, 19.554], [5.33, 0.715, 21.777], [1.343, 9.402, 19.791], [5.28, 5.964, 23.734], [5.874, 7.552, 19.518], [4.371, 0.853, 18.114], [6.69, 5.983, 16.895], [2.991, 5.879, 18.486], [5.276, 2.471, 23.731], [1.699, 4.382, 13.815], [2.688, 7.876, 18.104], [1.333, 7.726, 23.372], [1.328, 0.725, 23.367], [4.22, 9.521, 20.059], [3.916, 9.472, 22.261], [7.723, 5.969, 23.793], [9.16, 2.477, 22.259], [0.987, 1.315, 12.602], [0.033, 9.484, 23.753], [3.911, 2.472, 22.254], [1.694, 1.046, 18.519], [4.223, 6.029, 20.152], [6.78, 5.876, 19.841], [8.321, 2.471, 18.302], [9.594, 3.941, 17.977], [6.573, 4.22, 23.36], [0.021, 0.488, 19.653], [9.169, 9.476, 22.273], [2.801, 7.724, 21.977], [5.69, 4.227, 19.698], [9.621, 2.433, 20.073], [4.37, 4.213, 18.212], [7.007, 2.72, 14.524], [2.506, 7.336, 14.04], [0.934, 6.172, 13.099], [1.458, 7.848, 16.194], [3.091, 9.673, 16.312], [5.071, 6.728, 17.819], [3.351, 4.731, 15.109], [10.363, 8.188, 17.626], [6.747, 4.717, 13.604], [7.635, 6.606, 15.022], [8.262, 9.246, 15.253], [8.842, 1.636, 10.728], [7.967, 5.762, 12.168], [5.688, 2.653, 16.228], [10.189, 7.357, 14.498], [5.801, 9.289, 16.565], [4.58, 8.941, 14.216], [7.045, 0.654, 14.013], [1.563, 3.351, 11.982], [5.119, 0.784, 15.115]]}, "structure_after_r2SCAN": {"cell_angstrom": [10.5, 10.5, 29.0], "elements": "O Si O O O O O O Si Si O O O Si O O O Si O O Si O O O Si Si O Si Si Si Si O O O O O O Si Si O Si O Si O O O O O Si Si O O O Si O O O Si O O Si O Si O O Si Si O O O O O Hf O O O Hf O O O O O O O O O Hf O Hf O O O O O O O Hf O O O O O Hf O Hf O O O Hf O Hf Hf Hf O O O Hf O Hf Hf O O O Hf Hf O Hf O Hf O O Hf O O O Hf O Hf Hf Hf O Hf O O O O Lu Ho O O Ho O Ho O O Lu O Lu O O O Ho Lu O", "tags": "11000011000111110101000110110001100010001001010111000100100101010110100021211122221122221212212211122111121222221212111121122122212211111212211111111111111111111111", "positions_angstrom": [[4.352, 7.49, 11.735], [0.831, 1.15, 9.306], [7.84, 9.416, 5.673], [8.157, 5.403, 7.462], [1.144, 0.239, 5.92], [3.814, 4.537, 5.66], [7.277, 8.987, 10.344], [7.178, 0.921, 9.364], [5.002, 1.686, 6.195], [2.759, 5.348, 6.623], [5.724, 2.92, 5.449], [6.32, 0.994, 12.14], [5.279, 2.506, 10.268], [4.966, 9.934, 15.278], [0.27, 2.368, 10.186], [8.497, 8.263, 12.726], [7.448, 3.324, 8.97], [9.111, 4.805, 11.371], [1.737, 1.59, 8.042], [3.54, 1.386, 11.765], [8.158, 5.497, 5.834], [0.932, 2.723, 5.722], [3.029, 6.828, 6.041], [9.231, 5.049, 9.765], [8.603, 9.073, 11.357], [9.995, 9.21, 8.725], [9.787, 8.664, 10.252], [3.724, 8.342, 12.966], [6.322, 9.556, 6.239], [4.019, 7.942, 6.657], [8.679, 4.283, 8.512], [5.134, 5.624, 10.054], [5.839, 5.1, 15.29], [1.177, 5.092, 6.522], [6.14, 9.698, 7.857], [0.122, 8.522, 5.677], [10.644, 4.688, 11.828], [4.744, 5.787, 8.519], [5.435, 4.437, 5.904], [9.903, 0.354, 8.775], [8.946, 7.895, 14.282], [5.652, 0.36, 5.578], [0.051, 3.935, 6.299], [4.967, 5.075, 12.689], [9.838, 3.474, 7.694], [2.735, 5.399, 11.315], [8.956, 8.503, 7.713], [1.698, 0.176, 10.274], [2.199, 0.382, 11.839], [6.252, 2.26, 9.026], [4.578, 7.365, 8.093], [5.369, 8.294, 5.825], [9.338, 4.465, 5.346], [5.055, 1.162, 11.224], [8.583, 6.984, 5.434], [2.973, 9.179, 6.566], [8.312, 3.438, 11.737], [1.333, 9.26, 6.523], [5.412, 1.902, 7.74], [2.595, 6.073, 16.281], [9.041, 8.372, 6.091], [4.98, 10.371, 10.166], [1.845, 1.586, 6.422], [8.853, 0.073, 11.901], [5.596, 4.886, 7.466], [4.273, 5.865, 11.458], [6.363, 9.952, 9.442], [3.397, 1.702, 6.012], [2.634, 9.432, 12.398], [3.217, 5.222, 8.205], [0.969, 8.95, 8.08], [6.674, 5.241, 5.205], [7.052, 7.907, 22.936], [7.133, 9.852, 18.808], [0.508, 6.168, 23.309], [9.846, 6.294, 19.691], [8.278, 9.735, 17.026], [7.642, 1.348, 16.464], [2.95, 9.664, 23.356], [5.755, 9.656, 23.305], [3.269, 4.409, 21.532], [0.549, 4.42, 21.346], [9.673, 0.756, 17.703], [4.612, 2.645, 19.69], [2.951, 6.159, 23.35], [8.524, 0.91, 21.545], [7.05, 0.907, 22.932], [8.196, 9.661, 23.362], [0.433, 4.641, 19.2], [0.555, 0.911, 21.349], [7.778, 7.826, 17.539], [0.5, 2.672, 23.3], [3.274, 0.909, 21.541], [2.225, 4.133, 18.4], [5.805, 7.901, 21.347], [8.527, 7.914, 21.551], [3.3, 9.96, 18.158], [7.252, 2.518, 19.248], [7.287, 4.1, 17.253], [5.798, 4.406, 21.34], [2.944, 2.663, 23.351], [3.755, 3.077, 15.884], [6.0, 0.909, 19.29], [9.827, 9.581, 19.752], [3.45, 2.734, 17.813], [0.557, 7.925, 21.356], [1.787, 6.264, 19.42], [8.521, 4.415, 21.539], [4.389, 6.158, 21.823], [8.192, 2.661, 23.351], [9.639, 6.164, 21.835], [1.801, 4.413, 22.929], [11.166, 7.985, 19.178], [5.804, 0.903, 21.344], [1.838, 9.716, 19.546], [5.754, 6.152, 23.301], [6.267, 7.844, 19.082], [4.805, 1.05, 17.679], [6.939, 6.135, 16.719], [3.362, 6.071, 18.185], [5.75, 2.659, 23.298], [1.92, 4.454, 13.696], [2.64, 8.056, 17.915], [1.807, 7.914, 22.939], [1.801, 0.913, 22.934], [4.703, 9.616, 19.59], [4.39, 9.66, 21.828], [8.196, 6.157, 23.36], [9.634, 2.664, 21.826], [1.209, 1.326, 12.635], [0.506, 9.672, 23.32], [4.385, 2.66, 21.821], [2.12, 1.2, 18.073], [4.696, 6.201, 19.76], [7.117, 5.998, 18.99], [8.744, 2.636, 17.79], [9.982, 4.131, 17.528], [7.047, 4.408, 22.928], [0.45, 0.705, 19.252], [9.643, 9.664, 21.84], [3.275, 7.912, 21.544], [6.106, 4.324, 19.263], [10.043, 2.634, 19.635], [4.777, 4.446, 17.802], [7.205, 2.85, 14.23], [2.849, 7.296, 13.858], [1.192, 6.208, 12.879], [1.72, 7.991, 15.889], [3.535, 9.635, 16.048], [5.268, 7.165, 17.452], [3.666, 4.97, 14.833], [10.584, 8.467, 17.286], [7.025, 4.847, 13.458], [7.99, 6.702, 14.908], [8.811, 9.354, 15.032], [8.761, 1.721, 10.732], [8.333, 5.935, 12.127], [5.972, 2.791, 15.933], [10.524, 7.426, 14.269], [6.38, 9.519, 15.943], [4.855, 9.06, 13.847], [7.339, 0.704, 14.077], [1.746, 3.311, 11.978], [5.274, 0.951, 14.782]]}, "notes_on_the_results": {"known_limit": "Where our DFT code holds a lanthanide's 4f shell in the core, it uses pslibrary's PAW files with an added f projector. That projector was set by agreement with VASP, so a repeat in VASP isn't wholly independent. "}, "run_times": ["melt and quench of 2 cells with the learned potential PET-MAD, 64 runs (164 atoms): 3,390 to 8,119 s each on 4 vCPUs (AMD EPYC).", "r²SCAN relaxation in our DFT code, 128 runs (164 atoms): 139 to 1,400 s each on 16 vCPUs (AMD EPYC, Intel Xeon).", "HSE06 single point in our DFT code, 4 runs (164 atoms): 642 to 1,086 s each on 16 vCPUs (AMD EPYC, Intel Xeon)."]}